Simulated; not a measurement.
{"formula": "C14H10FNOS", "space_group": "P-1", "property": "Bader charges", "method": {"name": "r²SCAN+rVV10, with Bader's analysis of the density", "program": "our DFT code", "known_error": "In our tests on over 100 crystals, our DFT code's and VASP's mean charges of an element differed by 0.01 e in the median, and by about 0.3 e at most, in perchlorates, where our DFT code's match a calculation with all the electrons."}, "notes": ["Sites are numbered by element in the order of the structure's list, and are given only where an element's atoms differ by 0.05 e or more.", "A Bader charge is not an oxidation state: in a salt it's usually smaller, and in an alloy it also counts how the atoms share the space.", "Our own script averages the atoms' charges, and gives any maximum of the density on a bond between two like atoms of a non-metal or metalloid to those atoms.", "The remaining notes are on the crystal's structure and ground state.", "In a crystal of molecules, the gap in r²SCAN+rVV10 was typically 35 to 45% narrower than by G₀W₀ in our tests."], "structure": {"cell": {"a": 7.09, "b": 7.056, "c": 12.105, "alpha": 100.07, "beta": 98.43, "gamma": 109.44}, "sites": [["C", "2i", 0.0115, 0.0502, 0.3241], ["C", "2i", 0.0728, 0.4145, 0.1149], ["C", "2i", 0.0557, 0.9875, 0.2182], ["C", "2i", 0.0661, 0.4789, 0.7218], ["C", "2i", 0.0871, 0.5636, 0.8366], ["C", "2i", 0.1308, 0.5889, 0.3462], ["C", "2i", 0.1694, 0.1449, 0.421], ["C", "2i", 0.2681, 0.4856, 0.1841], ["C", "2i", 0.2585, 0.0195, 0.2107], ["C", "2i", 0.3006, 0.5766, 0.3009], ["C", "2i", 0.2947, 0.1376, 0.8772], ["C", "2i", 0.3727, 0.1786, 0.4151], ["C", "2i", 0.4138, 0.1135, 0.308], ["C", "2i", 0.4646, 0.725, 0.482], ["H", "2i", 0.0427, 0.3399, 0.0248], ["H", "2i", 0.1446, 0.9768, 0.6678], ["H", "2i", 0.1357, 0.1914, 0.5037], ["H", "2i", 0.1961, 0.465, 0.6884], ["H", "2i", 0.2897, 0.9695, 0.1277], ["H", "2i", 0.3149, -0.011, 0.8582], ["H", "2i", 0.3437, 0.2229, 0.8129], ["H", "2i", 0.3947, 0.4678, 0.1487], ["H", "2i", 0.3852, 0.2269, 0.9624], ["H", "2i", 0.4295, 0.8619, 0.6994], ["O", "2i", 0.0871, 0.1063, 0.881], ["N", "2i", 0.4859, 0.6564, 0.379], ["S", "2i", 0.2116, 0.6954, 0.4917], ["F", "2i", 0.2765, 0.6306, 0.9069]], "relaxed_in": "r²SCAN+rVV10", "starting_structure": "a measured one from the Crystallography Open Database"}, "values": {"mean_charges_e": {"C": 0.16, "H": 0.07, "O": -1.16, "N": -1.27, "S": 0.22, "F": -0.7}, "charges_of_unlike_sites_e": {"C1": -0.02, "C2": 0.01, "C3": 0.53, "C4": 0.04, "C5": 0.44, "C6": -0.22, "C7": -0.01, "C8": -0.01, "C9": 0.0, "C10": 0.5, "C11": 0.46, "C12": 0.03, "C13": -0.03, "C14": 0.53, "H1": 0.11, "H2": 0.06, "H3": 0.07, "H4": 0.11, "H5": 0.06, "H6": 0.03, "H7": 0.05, "H8": 0.07, "H9": 0.06, "H10": 0.04}, "mean_basin_volumes_Å3": {"C": 9.8, "H": 6.5, "O": 14.3, "N": 16.5, "S": 22.2, "F": 17.2}}, "ground_state": {"method": "r²SCAN+rVV10", "program": "our DFT code", "energy_above_hull_meV_per_atom": 245, "magnetic_order": "none"}, "notes_on_the_results": {"notes": ["The remaining notes are on the crystal's structure and ground state.", "Its volume ends 5% smaller than in the measured structure from which it began. The calculation leaves out thermal and zero-point expansion."]}, "run_times": {"this_property": ["Our DFT code, r²SCAN+rVV10 single point with Bader charges (56 atoms, 90 k-points): 27 s on 16 vCPUs (AMD EPYC)."]}}